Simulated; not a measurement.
{"material": "Fdd2 PdF₄(010) on P-4m2 Si₃Ge(210) [diamond structure (310)]", "family": "junctions of semiconductors and insulators", "design": {"substrate": "Si3Ge", "film": "PdF4", "fit": 1}, "method": "One abrupt interface between two stoichiometric slabs in vacuum, at 0 K, with the film strained to the substrate. Indices are on the axes of each space group's standard setting. Each crystal was relaxed beforehand in r²SCAN+rVV10 in VASP. The learned potential PET-MAD ranked its faces and endings, and with D3 chose the arrangement, and but for magnetic metals and some other magnets set the film's thinning and inner displacements and each slab's far face, which DFT holds as they are. r²SCAN+rVV10 in our DFT code (PAW, 480 eV, dipole correction) relaxed up to 6 Å on each side of the interface, and the same atoms of each slab alone, for up to three pairs of endings. The values are those of the pair with the highest work of separation less the cost of its two cuts, which is the potential's less what the bare slabs gain in DFT. That pair's bare film is then compared, by its shape, with a table, made once beforehand, of the substrates that this library's calculations relaxed for the same cut of its face. Here the most like of them lies clearly above the lowest in a cell that tiles this one, of those with no more paired anions. So the film is also started from that lowest slab, strained to fit, and relaxed and run in the same way as the search's. It ends 0.42 J/m² lower, so the work of separation, the film's bare levels and the dipole are that film's. The field that carries the film's band edges to the interface in the joined cell is still fitted with the search's own film. Band edges are those of the unstrained bulk crystals in HSE06, plus any spin–orbit shift, lined up by the atoms' potentials in each slab's middle, and followed to the interface along any field there. The spin–orbit shifts of Si₃Ge and PdF₄ are from r²SCAN in VASP.", "check_against_measurements": {"summary": "The valence offsets were compared with published measurements on 103 pairs, whatever face was measured, and the conduction offsets on 40, many of them derived from measured gaps. They were 0.91 and 0.93 eV off (root mean square). Half of the valence offsets were within 0.38 eV, but 19 missed by over 1 eV, and the worst by 3.9 eV. Sorted afterwards, those with a face that is said to be made neutral by a partly filled plane, or with a warning of a field, did no better than predicting no change, and those with a gap of over 6 eV were about 1.2 eV off. The work and the dipole are unchecked. About a fifth of the library was added after this comparison: most of its magnets, ordered alloys and semimetals, every crystal of over 24 atoms, and those with Pr, Nd or a noble gas.", "properties": {"valence offset": {"bar": "missed, with a mean error in a change of 0.92 eV, against a bar of 0.35 and 1.76 for predicting no change", "least_change_taken_as_resolved": "0.95 eV"}, "conduction offset": {"bar": "missed, with a mean error in a change of 0.70 eV, against a bar of 0.35 and 1.42 for predicting no change", "least_change_taken_as_resolved": "0.95 eV"}}}, "warnings": ["Under this face, Si₃Ge's ordered cell has planes with unlike shares of Si and Ge, where a random alloy's are alike. So its bare levels and the values belong to this ordering and ending, and needn't be the alloy's.", "Si₃Ge is a small ordered cell, which stands for a crystal whose mixed atoms are usually disordered. Its gap and band edges may differ from a random one's by a few tenths of an eV.", "Nothing tests how far the two crystals would react in time, or whether this interface could be grown. Other faces, endings or oxygen contents can give very different values."], "caution": "Some of these results are doubtful; see the notes after them.", "substrate": {"formula": "Si3Ge", "space_group": "P-4m2", "lattice_lengths_A": [3.868, 3.868, 5.496], "face": "(210)", "cells_in_the_ending": 1, "outer_planes_before_relaxing": "Si, SiGe at 0.9 Å, Si₂ at 1.7 Å, SiGe at 2.6 Å (the cut goes through a plane of Si₂, and leaves it partly filled, with Si)", "on_the_relaxed_bare_face": "each element's outermost atom lies at a depth of 0.0 Å for Ge and 0.2 Å for Si", "hse06_gap_eV": 0.82, "r2scan_rvv10_gap_without_spin_orbit_coupling_eV": 0.47, "spin_orbit_coupling_included": true, "bare_ionisation_energy_eV": 5.24, "bare_electron_affinity_eV": 4.42}, "film": {"formula": "PdF4", "space_group": "Fdd2", "lattice_lengths_A": [9.1, 9.437, 5.586], "face": "(010)", "cells_in_the_ending": 1, "outer_planes_before_relaxing": "F, F at 0.7 Å, Pd at 1.5 Å, F₂ at 2.4 Å (the cut goes through a plane of F₂, and leaves it partly filled, with F)", "on_the_relaxed_bare_face": "each element's outermost atom lies at a depth of 0.0 Å for F and 1.4 Å for Pd", "note": "The lattice lengths are the unstrained crystal's, and the bare levels the strained film's.", "hse06_gap_eV": 2.95, "r2scan_rvv10_gap_without_spin_orbit_coupling_eV": 1.27, "spin_orbit_coupling_included": true, "bare_ionisation_energy_eV": 12.26, "bare_electron_affinity_eV": 9.31}, "fit": "2 cells of PdF₄(010) on 1 of Si₃Ge(210), with [001] along [001], in 47.5 Å² and 158 atoms; the film is strained by −1.6% and −5.0% in the plane and +3.8% along its normal", "values": {"valence_offset_eV": -2.2, "conduction_offset_eV": -0.08, "work_of_separation_J_per_m2": 5.46, "shortest_distance_across_A": 1.58, "interface_dipole_eV": 4.82, "alignment": "between types I and II, as the two conduction edges are nearly level"}, "standard_errors": {}, "definitions": {"valence_offset_eV": "The film's valence edge less the substrate's.", "conduction_offset_eV": "The film's conduction edge less the substrate's.", "work_of_separation_J_per_m2": "The energy to part the interface into two relaxed slabs, with the film still strained.", "shortest_distance_across_A": "The shortest distance between an atom of the substrate and one of the film.", "interface_dipole_eV": "How far joining raises the film's levels against the substrate's, from where a common vacuum level puts them."}, "search": ["the learned potential PET-MAD, with D3's dispersion, relaxed 32 placings, and has a work of separation of 6.14 J/m² for this one, against its own bare slabs", "Si₃Ge ends, before relaxing and in one cell of its face, in Si, SiGe at 0.9 Å, Si₂ at 1.7 Å, SiGe at 2.6 Å (the cut goes through a plane of Si₂, and leaves it partly filled, with Si)", "PdF₄ ends, before relaxing and in one cell of its face, in F, F at 0.7 Å, Pd at 1.5 Å, F₂ at 2.4 Å (the cut goes through a plane of F₂, and leaves it partly filled, with F)", "Si₃Ge's indices are on its ordered cell's axes, and its (210) is the (310) face of its parent diamond structure", "the far face of Si₃Ge, away from the interface, is capped with hydrogen, which the count of atoms includes"], "other_endings": [], "bonding": "shortest distance across 1.58 Å (F–Si, the film's atom first); contacts within 1.17 times their covalent radii and 0.7 Å of both atoms' shortest: F–Si 12.6 per nm² at 1.58–1.88 Å, F–Ge 2.1 per nm² at 1.76 Å, Pd–Si 2.1 per nm² at 2.18 Å, Pd–Ge 2.1 per nm² at 2.38 Å", "structure": {"cell_A": [[5.496, 0.0, 0.0], [0.0, 8.649, 0.0], [0.0, 0.0, 64.0]], "symbols": "Si Ge Si Si Si Ge Si Si Si Ge Si Si Si Ge Si Si Si Ge Si Si Si Ge Si Si Si Ge Si Si Si Ge Si Si Si Ge Si Si Si Ge Si Si Si Ge Si Si Si Ge Si Si Si Ge Si Si H H H H H H F F Pd F F F F Pd F F F F Pd F F F F Pd F F F F Pd F F F F Pd F F F F Pd F F F F Pd F F F F Pd F F F F Pd F F F F Pd F F F F Pd F F F F Pd F F F F Pd F F F F Pd F F F F Pd F F F F Pd F F F F Pd F F F F Pd F F F F Pd F F", "substrate_atoms": 58, "positions_from_the_learned_potential_A": [[2.99, 4.6, 8.6], [0.11, 1.83, 9.45], [1.39, 6.06, 9.49], [2.69, 7.75, 10.42], [4.09, 3.45, 10.32], [5.5, 5.16, 11.2], [1.4, 0.88, 11.21], [2.75, 2.6, 12.06], [4.1, 6.9, 12.09], [5.49, 0.0, 12.93], [1.41, 4.33, 12.94], [2.75, 6.05, 13.81], [4.08, 1.73, 13.8], [0.0, 3.46, 14.67], [1.4, 7.78, 14.67], [2.75, 0.86, 15.53], [4.09, 5.19, 15.53], [0.0, 6.92, 16.4], [1.4, 2.59, 16.4], [2.75, 4.32, 17.26], [4.09, 0.0, 17.26], [0.0, 1.73, 18.13], [1.4, 6.05, 18.13], [2.75, 7.78, 18.99], [4.09, 3.46, 18.99], [0.0, 5.19, 19.86], [1.4, 0.86, 19.86], [2.75, 2.59, 20.72], [4.09, 6.92, 20.72], [0.0, 0.0, 21.59], [1.4, 4.32, 21.59], [2.75, 6.05, 22.45], [4.09, 1.73, 22.45], [0.0, 3.46, 23.32], [1.4, 7.78, 23.32], [2.75, 0.86, 24.18], [4.09, 5.19, 24.18], [0.0, 6.92, 25.05], [1.4, 2.59, 25.05], [2.78, 4.3, 25.9], [4.1, 0.03, 25.91], [0.01, 1.72, 26.84], [1.47, 6.05, 26.72], [2.71, 7.86, 27.6], [4.06, 3.43, 27.69], [0.07, 5.17, 28.37], [1.32, 0.84, 28.66], [2.61, 2.68, 29.44], [4.1, 6.82, 29.15], [5.47, 8.32, 30.45], [0.94, 4.37, 30.48], [3.99, 2.03, 31.27], [4.03, 5.46, 7.96], [2.48, 3.71, 7.53], [4.93, 0.76, 8.61], [1.05, 2.55, 8.5], [0.54, 6.64, 8.41], [3.54, 8.23, 9.3], [4.93, 5.47, 56.47], [3.52, 7.57, 55.8], [4.63, 6.41, 54.91], [3.28, 5.28, 54.39], [0.52, 5.3, 53.99], [4.59, 7.48, 53.24], [4.62, 3.1, 53.29], [0.35, 4.17, 52.43], [4.53, 5.23, 51.68], [4.55, 0.91, 51.54], [3.16, 7.4, 50.83], [0.43, 7.39, 50.77], [1.71, 6.34, 49.96], [0.46, 5.26, 49.11], [3.18, 5.32, 49.08], [4.56, 3.15, 48.38], [4.59, 7.43, 48.36], [0.34, 8.5, 47.51], [4.6, 0.9, 46.63], [4.56, 5.2, 46.62], [0.44, 7.36, 45.94], [3.23, 7.39, 45.94], [4.45, 6.34, 45.06], [3.21, 5.26, 44.22], [0.43, 5.32, 44.18], [4.56, 7.47, 43.49], [4.59, 3.1, 43.46], [0.34, 4.18, 42.62], [4.6, 5.22, 41.73], [4.56, 0.87, 41.73], [3.18, 7.36, 41.04], [0.48, 7.39, 41.04], [1.71, 6.34, 40.16], [0.46, 5.26, 39.32], [3.18, 5.32, 39.29], [4.56, 3.15, 38.59], [4.59, 7.43, 38.57], [0.34, 8.5, 37.72], [4.51, 0.84, 36.87], [4.52, 5.31, 36.87], [0.41, 7.44, 36.1], [3.06, 7.33, 35.62], [4.57, 6.34, 35.22], [3.5, 5.04, 34.19], [0.68, 5.27, 34.71], [4.79, 7.14, 33.45], [3.71, 3.12, 32.44], [5.09, 3.96, 33.77], [5.16, 5.1, 31.19], [3.04, 5.87, 29.9], [2.19, 1.15, 56.47], [0.77, 3.25, 55.8], [1.88, 2.09, 54.91], [0.53, 0.96, 54.39], [3.27, 0.98, 53.99], [1.84, 3.15, 53.24], [1.87, 7.42, 53.29], [3.1, 8.5, 52.43], [1.78, 0.9, 51.68], [1.8, 5.23, 51.54], [0.41, 3.07, 50.83], [3.18, 3.06, 50.77], [4.45, 2.02, 49.96], [3.21, 0.93, 49.11], [0.43, 0.99, 49.08], [1.81, 7.47, 48.38], [1.84, 3.1, 48.36], [3.08, 4.18, 47.51], [1.85, 5.22, 46.63], [1.81, 0.87, 46.62], [3.18, 3.04, 45.94], [0.48, 3.07, 45.94], [1.71, 2.02, 45.06], [0.46, 0.93, 44.22], [3.18, 0.99, 44.18], [1.81, 3.15, 43.49], [1.84, 7.43, 43.46], [3.08, 8.5, 42.62], [1.85, 0.9, 41.73], [1.81, 5.2, 41.73], [0.44, 3.04, 41.04], [3.23, 3.07, 41.04], [4.45, 2.02, 40.16], [3.21, 0.93, 39.32], [0.43, 0.99, 39.29], [1.81, 7.47, 38.59], [1.84, 3.1, 38.57], [3.08, 4.18, 37.72], [1.81, 5.25, 36.92], [1.85, 0.82, 36.76], [3.06, 3.06, 36.05], [0.35, 2.86, 35.99], [1.7, 1.89, 35.13], [0.46, 0.76, 34.19], [3.16, 1.01, 34.09], [1.31, 3.0, 33.51], [1.93, 4.64, 31.67], [4.45, 0.3, 32.47], [1.38, 7.37, 30.95], [0.05, 2.8, 30.81]], "relaxed_positions_A": [[2.99, 4.6, 8.6], [0.11, 1.83, 9.45], [1.39, 6.06, 9.49], [2.69, 7.75, 10.42], [4.09, 3.45, 10.32], [5.5, 5.16, 11.2], [1.4, 0.88, 11.21], [2.75, 2.6, 12.06], [4.1, 6.9, 12.09], [5.49, 0.0, 12.93], [1.41, 4.33, 12.94], [2.75, 6.05, 13.81], [4.08, 1.73, 13.8], [0.0, 3.46, 14.67], [1.4, 7.78, 14.67], [2.75, 0.86, 15.53], [4.09, 5.19, 15.53], [0.0, 6.92, 16.4], [1.4, 2.59, 16.4], [2.75, 4.32, 17.26], [4.09, 0.0, 17.26], [0.0, 1.73, 18.13], [1.4, 6.05, 18.13], [2.75, 7.78, 18.99], [4.09, 3.46, 18.99], [0.0, 5.19, 19.86], [1.4, 0.86, 19.86], [2.75, 2.59, 20.72], [4.09, 6.92, 20.72], [0.0, 0.0, 21.59], [1.4, 4.32, 21.59], [2.75, 6.05, 22.45], [4.09, 1.73, 22.45], [0.0, 3.46, 23.32], [1.4, 7.78, 23.32], [2.75, 0.86, 24.18], [4.09, 5.19, 24.18], [0.0, 6.92, 25.05], [1.4, 2.59, 25.05], [2.78, 4.3, 25.9], [4.11, 0.03, 25.91], [0.01, 1.73, 26.84], [1.48, 6.07, 26.72], [2.71, 7.87, 27.61], [4.07, 3.45, 27.69], [0.09, 5.18, 28.38], [1.33, 0.85, 28.67], [2.62, 2.71, 29.44], [4.11, 6.85, 29.17], [5.51, 8.31, 30.46], [0.97, 4.37, 30.48], [4.02, 2.04, 31.24], [4.03, 5.46, 7.96], [2.48, 3.71, 7.53], [4.93, 0.76, 8.61], [1.05, 2.55, 8.5], [0.54, 6.64, 8.41], [3.54, 8.23, 9.3], [4.94, 5.45, 56.45], [3.52, 7.55, 55.78], [4.63, 6.38, 54.9], [3.28, 5.26, 54.37], [0.52, 5.28, 53.97], [4.59, 7.45, 53.22], [4.62, 3.08, 53.27], [0.36, 4.15, 52.41], [4.53, 5.2, 51.66], [4.55, 0.88, 51.52], [3.16, 7.37, 50.81], [0.43, 7.36, 50.76], [1.71, 6.32, 49.94], [0.47, 5.23, 49.09], [3.18, 5.29, 49.06], [4.56, 3.12, 48.36], [4.59, 7.4, 48.34], [0.34, 8.48, 47.49], [4.6, 0.88, 46.61], [4.56, 5.17, 46.61], [0.44, 7.34, 45.92], [3.23, 7.37, 45.92], [4.46, 6.32, 45.04], [3.21, 5.23, 44.2], [0.43, 5.29, 44.16], [4.56, 7.45, 43.47], [4.59, 3.08, 43.45], [0.34, 4.15, 42.6], [4.6, 5.2, 41.72], [4.56, 0.85, 41.71], [3.19, 7.34, 41.03], [0.48, 7.37, 41.03], [1.71, 6.32, 40.14], [0.47, 5.23, 39.3], [3.18, 5.29, 39.27], [4.56, 3.12, 38.57], [4.59, 7.4, 38.55], [0.34, 8.48, 37.7], [4.52, 0.81, 36.85], [4.52, 5.27, 36.89], [0.42, 7.43, 36.08], [3.06, 7.31, 35.65], [4.56, 6.32, 35.23], [3.48, 5.0, 34.22], [0.67, 5.27, 34.72], [4.76, 7.11, 33.49], [3.72, 3.09, 32.45], [5.1, 3.95, 33.77], [5.16, 5.06, 31.19], [3.06, 5.91, 29.94], [2.19, 1.12, 56.45], [0.78, 3.23, 55.78], [1.89, 2.06, 54.9], [0.53, 0.93, 54.37], [3.27, 0.95, 53.97], [1.84, 3.13, 53.22], [1.87, 7.4, 53.27], [3.1, 8.47, 52.41], [1.78, 0.88, 51.66], [1.81, 5.21, 51.52], [0.42, 3.05, 50.81], [3.18, 3.04, 50.76], [4.46, 1.99, 49.94], [3.21, 0.91, 49.09], [0.43, 0.97, 49.06], [1.81, 7.45, 48.36], [1.84, 3.08, 48.34], [3.09, 4.15, 47.49], [1.86, 5.2, 46.61], [1.82, 0.85, 46.61], [3.19, 3.01, 45.92], [0.48, 3.04, 45.92], [1.71, 1.99, 45.04], [0.47, 0.91, 44.2], [3.18, 0.97, 44.16], [1.81, 3.12, 43.47], [1.84, 7.4, 43.45], [3.09, 8.48, 42.6], [1.86, 0.88, 41.72], [1.82, 5.17, 41.71], [0.44, 3.01, 41.03], [3.23, 3.04, 41.03], [4.46, 1.99, 40.14], [3.21, 0.91, 39.3], [0.43, 0.97, 39.27], [1.81, 7.45, 38.57], [1.84, 3.08, 38.55], [3.09, 4.15, 37.7], [1.82, 5.22, 36.9], [1.81, 0.8, 36.75], [3.08, 3.03, 36.09], [0.32, 2.87, 35.98], [1.65, 1.87, 35.11], [0.36, 0.86, 34.03], [3.08, 0.94, 34.12], [1.34, 3.03, 33.51], [1.93, 4.67, 31.69], [4.33, 0.25, 32.44], [1.39, 7.4, 31.07], [0.08, 2.76, 30.85]], "largest_force_eV_per_A": 0.059}, "notes_on_the_results": {"warnings": ["Si₃Ge's bare levels, and so the dipole, are those of its partly filled plane, and may be far from a real surface's. So may the line-up, where the crystals hardly bond.", "Alone, the slab of PdF₄ has states deep in its gap, as a face that isn't fully reconstructed does. Its bare levels, the dipole and the work may therefore be far from a real surface's, and so may the line-up where the crystals hardly bond.", "The joined cell has rearranged, moving an atom of F in PdF₄ by 3.4 Å, and another search could end elsewhere.", "The crystals have begun to react or mix, and the values include that. These atoms have lost at least half of their shortest bonds to their own crystal, and are bonded to the other: 4 F of PdF₄ (from Pd to Si) and 1 F of PdF₄ (from Pd to Ge).", "Alone, the slab of Si₃Ge has rearranged, moving an atom of Si by 1.2 Å. Its bare levels are that slab's, and the work is measured against it.", "Alone, the slab of PdF₄ has rearranged, moving an atom of F by 1.8 Å. Its bare levels are that slab's, and the work is measured against it.", "The calculated cell of PdF₄ differs in shape from its measured one by over 5%, so the fit and the strains may not be the real crystal's.", "The joined cell is the search's own, and wasn't started again from the lower bare film, so it may not be the lowest. A lower one would have a higher work, and could have another line-up and dipole.", "The comparison with measurements had each search's own bare slabs and joined cell, so it doesn't test a work that is found this way."]}, "run_times": ["structure search with the learned potential PET-MAD and D3 (158 atoms): 489 s on 16 vCPUs (Intel Xeon).", "r²SCAN+rVV10 potentials and edges of a bulk crystal in our DFT code, 2 runs (4 to 10 atoms): 4 to 9 s each on 16 vCPUs (AMD EPYC).", "HSE06 band edges of a bulk crystal in our DFT code, 2 runs (4 to 10 atoms): 7 to 19 s each on 16 vCPUs (AMD EPYC, Intel Xeon).", "r²SCAN+rVV10 relaxation of a slab in our DFT code, 3 runs (58 to 158 atoms): 145 to 1,200 s each on 16 vCPUs (Intel Xeon).", "r²SCAN+rVV10 single point of a slab in our DFT code, 3 runs (58 to 158 atoms): 39 to 537 s each on 16 vCPUs (Intel Xeon).", "r²SCAN+rVV10 relaxation of the film that starts from the table's slab in our DFT code (100 atoms): 294 s on 16 vCPUs (Intel Xeon).", "r²SCAN+rVV10 single point of the film that starts from the table's slab in our DFT code (100 atoms): 114 s on 16 vCPUs (Intel Xeon).", "HSE06 band edges of Si₃Ge, at listed points and over the zone, in our DFT code (4 atoms): 11 s on 16 vCPUs (AMD EPYC).", "HSE06 band edges of PdF₄, at listed points and over the zone, in our DFT code (10 atoms): 19 s on 16 vCPUs (Intel Xeon)."]}